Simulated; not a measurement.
{"formula": "LaRh3As2", "space_group": "C2/m", "property": "plasma frequency and Fermi velocity", "method": {"name": "r²SCAN", "program": "The DFT code and BoltzTraP2 26.3.1", "known_error": "In our tests on 28 metals, its plasma frequencies missed the measured ones by 13% in the median and were mostly too high, most of all in the magnets Fe and FeSn, at 1.7 and 2.6 times the measured."}, "notes": ["BoltzTraP2 interpolated the bands from 551 irreducible k-points. The sums over the Fermi surface are at 300 K, without spin–orbit coupling. The plasma frequency is Drude's, unscreened. All electrons are taken to have one mean free path λ, which isn't calculated. Correlations that make electrons heavier are left out."], "structure": {"cell": {"a": 16.469, "b": 4.034, "c": 9.953, "beta": 107.24}, "sites": [["La", "2a", 0, 0, 0], ["La", "4i", 0.1568, 0, 0.6996], ["Rh", "2d", 0, 0.5, 0.5], ["Rh", "4i", 0.0458, 0, 0.3315], ["Rh", "4i", 0.2205, 0, 0.3942], ["Rh", "4i", 0.322, 0, 0.0429], ["Rh", "4i", 0.3724, 0, 0.7926], ["As", "4i", 0.1968, 0, 0.1291], ["As", "4i", 0.3616, 0, 0.5479], ["As", "4i", 0.4643, 0, 0.2242]], "relaxed_in": "r²SCAN", "starting_structure": "a calculated one from the Alexandria database"}, "values": {"plasma_frequency_eV": 2.04, "rms_fermi_velocity_1e5_m_per_s": 2.91, "resistivity_times_mean_free_path_1e-16_ohm_m2": 38.2, "lowest_plasma_frequency_eV": 1.25, "highest_plasma_frequency_eV": 2.43, "resistivity_times_mean_free_path_along_best_axis_1e-16_ohm_m2": 29.2, "resistivity_times_mean_free_path_along_worst_axis_1e-16_ohm_m2": 81.3}, "ground_state": {"method": "r²SCAN", "program": "dft", "energy_above_hull_meV_per_atom": 0, "magnetic_order": "none"}, "notes_on_the_results": {"notes": ["The plasma frequency is 2.43 eV along a, 2.23 along b and 1.25 normal to the ab plane, with a root mean square of 2.04. On their own k-mesh, these sums have 0.33 states per eV and atom at the Fermi level.", "The resistivity times λ is 29.2 × 10⁻¹⁶ Ω m² along b, 31.2 at 2° from a and 81.3 at 2° from the normal to the ab plane, with a harmonic mean of 38.2."]}, "run_times": {"this_property": ["r²SCAN single point with band energies, 5 runs (18 atoms, 144 k-points): from 19 s (bands at 82 k-points) to 76 s (bands at 551 k-points) on 16 vCPUs (AMD EPYC), summing to 4.2 min.", "BoltzTraP2, band interpolation and Boltzmann transport, 3 runs (18 atoms, 6 bands): from 2 s (82 irreducible k-points) to 3 s (551 irreducible k-points) on 4 vCPUs (Intel Xeon), summing to 7 s.", "Together these used 67 vCPU-minutes."]}}